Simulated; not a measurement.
{"series": "Responses to fields and strains: GaN with 8 Y on cation sites, in a cell of 48 formula units, as a film", "what_changes": "the strain", "about": "These values are gathered from the members' own records, and the series may have further members that aren't given here. A pair of members is compared in the methods that have both. The methods disagree on it if two put it in opposite orders, each by more than any stated margin, and it's otherwise too close to tell if one is within that margin. Signs are counted likewise. A percentage is null where the mean size is within the margin. Agreement between methods doesn't show that they're right.", "quantities": [{"quantity": "the wurtzite phase's static permittivity along c", "methods_and_checks": ["DFT, for one domain at 0 K, from structures that the learned potential PET-MAD proposed. Each functional has its own relaxations. Against measurements, the static permittivity of stress-free cells in r²SCAN+rVV10 had errors of +0 to +1% (2 values) in GaN."], "members": [{"member": "-3%", "r²SCAN+rVV10": 11.72, "r²SCAN": 11.82, "PBEsol": 12.36, "LDA": 11.93}, {"member": "-2%", "r²SCAN+rVV10": 11.92, "r²SCAN": 12.03, "PBEsol": 12.57, "LDA": 12.13}, {"member": "-1%", "r²SCAN+rVV10": 12.2, "r²SCAN": 12.31, "PBEsol": 12.89, "LDA": 12.43}, {"member": "0%", "r²SCAN+rVV10": 12.55, "r²SCAN": 12.65, "PBEsol": 13.28, "LDA": 12.81}, {"member": "1%", "r²SCAN+rVV10": 12.94, "r²SCAN": 13.04, "PBEsol": 13.74, "LDA": 13.26}, {"member": "2%", "r²SCAN+rVV10": 13.33, "r²SCAN": 13.42, "PBEsol": 14.23, "LDA": 13.72}, {"member": "3%", "r²SCAN+rVV10": 13.66, "r²SCAN": 13.75, "PBEsol": 14.68, "LDA": 14.14}], "agreement": {"margin": 0.05, "all methods": {"on_each_member's_sign": {"agree": 7, "disagree": 0}, "on_each_pair's_order": {"agree": 21, "disagree": 0}}, "r²SCAN against r²SCAN+rVV10": {"on_each_member's_sign": {"agree": 7, "disagree": 0}, "on_each_pair's_order": {"agree": 21, "disagree": 0}, "mean_difference": 0.1, "mean_absolute_difference_as_percent_of_the_mean_size": 0.8, "mean_absolute_difference_in_changes_between_members_as_percent_of_their_mean_size": 1.1}, "PBEsol against r²SCAN+rVV10": {"on_each_member's_sign": {"agree": 7, "disagree": 0}, "on_each_pair's_order": {"agree": 21, "disagree": 0}, "mean_difference": 0.776, "mean_absolute_difference_as_percent_of_the_mean_size": 6.1, "mean_absolute_difference_in_changes_between_members_as_percent_of_their_mean_size": 18.7}, "LDA against r²SCAN+rVV10": {"on_each_member's_sign": {"agree": 7, "disagree": 0}, "on_each_pair's_order": {"agree": 21, "disagree": 0}, "mean_difference": 0.3, "mean_absolute_difference_as_percent_of_the_mean_size": 2.4, "mean_absolute_difference_in_changes_between_members_as_percent_of_their_mean_size": 13.4}}}, {"quantity": "the wurtzite phase's e33, in C/m²", "methods_and_checks": ["DFT, for one domain at 0 K, from structures that the learned potential PET-MAD proposed. Each functional has its own relaxations. This quantity wasn't checked against measurements in GaN."], "members": [{"member": "-3%", "r²SCAN+rVV10": 0.68, "r²SCAN": 0.62, "PBEsol": 0.65, "LDA": 0.71}, {"member": "-2%", "r²SCAN+rVV10": 0.9, "r²SCAN": 0.84, "PBEsol": 0.87, "LDA": 0.94}, {"member": "-1%", "r²SCAN+rVV10": 1.13, "r²SCAN": 1.07, "PBEsol": 1.11, "LDA": 1.18}, {"member": "0%", "r²SCAN+rVV10": 1.36, "r²SCAN": 1.29, "PBEsol": 1.35, "LDA": 1.43}, {"member": "1%", "r²SCAN+rVV10": 1.56, "r²SCAN": 1.5, "PBEsol": 1.57, "LDA": 1.65}, {"member": "2%", "r²SCAN+rVV10": 1.73, "r²SCAN": 1.67, "PBEsol": 1.76, "LDA": 1.84}, {"member": "3%", "r²SCAN+rVV10": 1.86, "r²SCAN": 1.8, "PBEsol": 1.91, "LDA": 1.98}], "agreement": {"margin": 0.015, "all methods": {"on_each_member's_sign": {"agree": 7, "disagree": 0}, "on_each_pair's_order": {"agree": 21, "disagree": 0}}, "r²SCAN against r²SCAN+rVV10": {"on_each_member's_sign": {"agree": 7, "disagree": 0}, "on_each_pair's_order": {"agree": 21, "disagree": 0}, "mean_difference": -0.0614, "mean_absolute_difference_as_percent_of_the_mean_size": 4.7, "mean_absolute_difference_in_changes_between_members_as_percent_of_their_mean_size": 0.5}, "PBEsol against r²SCAN+rVV10": {"on_each_member's_sign": {"agree": 7, "disagree": 0}, "on_each_pair's_order": {"agree": 21, "disagree": 0}, "mean_difference": 0.0, "mean_absolute_difference_as_percent_of_the_mean_size": 2.0, "mean_absolute_difference_in_changes_between_members_as_percent_of_their_mean_size": 6.9}, "LDA against r²SCAN+rVV10": {"on_each_member's_sign": {"agree": 7, "disagree": 0}, "on_each_pair's_order": {"agree": 21, "disagree": 0}, "mean_difference": 0.0729, "mean_absolute_difference_as_percent_of_the_mean_size": 5.5, "mean_absolute_difference_in_changes_between_members_as_percent_of_their_mean_size": 8.0}}}, {"quantity": "the wurtzite phase's d33 with its plane clamped, in pm/V", "methods_and_checks": ["DFT, for one domain at 0 K, from structures that the learned potential PET-MAD proposed. Each functional has its own relaxations. This quantity wasn't checked against measurements in GaN."], "members": [{"member": "-3%", "r²SCAN+rVV10": 1.99, "r²SCAN": 1.84, "PBEsol": 1.99, "LDA": 2.05}, {"member": "-2%", "r²SCAN+rVV10": 2.81, "r²SCAN": 2.66, "PBEsol": 2.87, "LDA": 2.91}, {"member": "-1%", "r²SCAN+rVV10": 3.76, "r²SCAN": 3.59, "PBEsol": 3.9, "LDA": 3.91}, {"member": "0%", "r²SCAN+rVV10": 4.8, "r²SCAN": 4.6, "PBEsol": 5.05, "LDA": 5.03}, {"member": "1%", "r²SCAN+rVV10": 5.82, "r²SCAN": 5.61, "PBEsol": 6.24, "LDA": 6.17}, {"member": "2%", "r²SCAN+rVV10": 6.73, "r²SCAN": 6.54, "PBEsol": 7.37, "LDA": 7.2}, {"member": "3%", "r²SCAN+rVV10": 7.49, "r²SCAN": 7.32, "PBEsol": 8.33, "LDA": 8.04}], "agreement": {"margin": 0.05, "all methods": {"on_each_member's_sign": {"agree": 7, "disagree": 0}, "on_each_pair's_order": {"agree": 21, "disagree": 0}}, "r²SCAN against r²SCAN+rVV10": {"on_each_member's_sign": {"agree": 7, "disagree": 0}, "on_each_pair's_order": {"agree": 21, "disagree": 0}, "mean_difference": -0.177, "mean_absolute_difference_as_percent_of_the_mean_size": 3.7, "mean_absolute_difference_in_changes_between_members_as_percent_of_their_mean_size": 1.1}, "PBEsol against r²SCAN+rVV10": {"on_each_member's_sign": {"agree": 7, "disagree": 0}, "on_each_pair's_order": {"agree": 21, "disagree": 0}, "mean_difference": 0.336, "mean_absolute_difference_as_percent_of_the_mean_size": 7.0, "mean_absolute_difference_in_changes_between_members_as_percent_of_their_mean_size": 15.0}, "LDA against r²SCAN+rVV10": {"on_each_member's_sign": {"agree": 7, "disagree": 0}, "on_each_pair's_order": {"agree": 21, "disagree": 0}, "mean_difference": 0.273, "mean_absolute_difference_as_percent_of_the_mean_size": 5.7, "mean_absolute_difference_in_changes_between_members_as_percent_of_their_mean_size": 9.1}}}, {"quantity": "the wurtzite phase's thickness coupling kt², in %", "methods_and_checks": ["DFT, for one domain at 0 K, from structures that the learned potential PET-MAD proposed. Each functional has its own relaxations. This quantity wasn't checked against measurements in GaN."], "members": [{"member": "-3%", "r²SCAN+rVV10": 1.3, "r²SCAN": 1.1, "PBEsol": 1.2, "LDA": 1.4}, {"member": "-2%", "r²SCAN+rVV10": 2.4, "r²SCAN": 2.1, "PBEsol": 2.2, "LDA": 2.5}, {"member": "-1%", "r²SCAN+rVV10": 3.8, "r²SCAN": 3.4, "PBEsol": 3.7, "LDA": 4.0}, {"member": "0%", "r²SCAN+rVV10": 5.5, "r²SCAN": 5.0, "PBEsol": 5.5, "LDA": 5.9}, {"member": "1%", "r²SCAN+rVV10": 7.4, "r²SCAN": 6.8, "PBEsol": 7.5, "LDA": 8.0}, {"member": "2%", "r²SCAN+rVV10": 9.0, "r²SCAN": 8.4, "PBEsol": 9.4, "LDA": 9.8}, {"member": "3%", "r²SCAN+rVV10": 10.3, "r²SCAN": 9.8, "PBEsol": 10.9, "LDA": 11.3}], "agreement": {"margin": 0.15, "all methods": {"on_each_member's_sign": {"agree": 7, "disagree": 0}, "on_each_pair's_order": {"agree": 21, "disagree": 0}}, "r²SCAN against r²SCAN+rVV10": {"on_each_member's_sign": {"agree": 7, "disagree": 0}, "on_each_pair's_order": {"agree": 21, "disagree": 0}, "mean_difference": -0.443, "mean_absolute_difference_as_percent_of_the_mean_size": 7.8, "mean_absolute_difference_in_changes_between_members_as_percent_of_their_mean_size": 4.3}, "PBEsol against r²SCAN+rVV10": {"on_each_member's_sign": {"agree": 7, "disagree": 0}, "on_each_pair's_order": {"agree": 21, "disagree": 0}, "mean_difference": 0.1, "mean_absolute_difference_as_percent_of_the_mean_size": 3.8, "mean_absolute_difference_in_changes_between_members_as_percent_of_their_mean_size": 8.2}, "LDA against r²SCAN+rVV10": {"on_each_member's_sign": {"agree": 7, "disagree": 0}, "on_each_pair's_order": {"agree": 21, "disagree": 0}, "mean_difference": 0.457, "mean_absolute_difference_as_percent_of_the_mean_size": 8.1, "mean_absolute_difference_in_changes_between_members_as_percent_of_their_mean_size": 10.3}}}, {"quantity": "the wurtzite phase's C33, in GPa", "methods_and_checks": ["DFT, for one domain at 0 K, from structures that the learned potential PET-MAD proposed. Each functional has its own relaxations. Against measurements, the stiffness of stress-free cells in r²SCAN+rVV10 had errors of −2 to +5% (5 values) in GaN."], "members": [{"member": "-3%", "r²SCAN+rVV10": 342.0, "r²SCAN": 338.0, "PBEsol": 324.0, "LDA": 346.0}, {"member": "-2%", "r²SCAN+rVV10": 321.0, "r²SCAN": 318.0, "PBEsol": 304.0, "LDA": 324.0}, {"member": "-1%", "r²SCAN+rVV10": 301.0, "r²SCAN": 298.0, "PBEsol": 285.0, "LDA": 303.0}, {"member": "0%", "r²SCAN+rVV10": 283.0, "r²SCAN": 281.0, "PBEsol": 267.0, "LDA": 284.0}, {"member": "1%", "r²SCAN+rVV10": 269.0, "r²SCAN": 267.0, "PBEsol": 252.0, "LDA": 268.0}, {"member": "2%", "r²SCAN+rVV10": 257.0, "r²SCAN": 255.0, "PBEsol": 240.0, "LDA": 256.0}, {"member": "3%", "r²SCAN+rVV10": 248.0, "r²SCAN": 245.0, "PBEsol": 230.0, "LDA": 246.0}], "agreement": {"margin": 1.5, "all methods": {"on_each_member's_sign": {"agree": 7, "disagree": 0}, "on_each_pair's_order": {"agree": 21, "disagree": 0}}, "r²SCAN against r²SCAN+rVV10": {"on_each_member's_sign": {"agree": 7, "disagree": 0}, "on_each_pair's_order": {"agree": 21, "disagree": 0}, "mean_difference": -2.71, "mean_absolute_difference_as_percent_of_the_mean_size": 0.9, "mean_absolute_difference_in_changes_between_members_as_percent_of_their_mean_size": 2.0}, "PBEsol against r²SCAN+rVV10": {"on_each_member's_sign": {"agree": 7, "disagree": 0}, "on_each_pair's_order": {"agree": 21, "disagree": 0}, "mean_difference": -17.0, "mean_absolute_difference_as_percent_of_the_mean_size": 5.9, "mean_absolute_difference_in_changes_between_members_as_percent_of_their_mean_size": 2.3}, "LDA against r²SCAN+rVV10": {"on_each_member's_sign": {"agree": 7, "disagree": 0}, "on_each_pair's_order": {"agree": 21, "disagree": 0}, "mean_difference": 0.857, "mean_absolute_difference_as_percent_of_the_mean_size": 0.7, "mean_absolute_difference_in_changes_between_members_as_percent_of_their_mean_size": 6.6}}}]}